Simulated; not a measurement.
{"formula": "Y3MgZn", "space_group": "Cmcm", "property": "Bader charges", "method": {"name": "r²SCAN, with Bader's analysis of an all-electron density by linearised augmented plane waves (LAPW), on the structure that was relaxed by PAW", "program": "The DFT code, after a first analysis in the DFT code", "known_error": "LAPW is used since a first analysis by PAW showed a very flat density between the atoms. There a small change of the density can create, remove or multiply the electrons outside the atoms, and the DFT code warns that even a small error or strain can change an atom's charge by over 1 e. We give no figure for LAPW's own error, and these values are for one functional, one volume and one k-mesh, and for its default basis. A larger basis can still change or remove a faint maximum."}, "notes": ["Sites are numbered by element in the order of the structure's list, and are given only where an element's atoms differ by 0.05 e or more.", "A Bader charge is not an oxidation state: in a salt it's usually smaller, and in an alloy it also counts how the atoms share the space.", "Our own script averages the atoms' charges, and gives any maximum of the density on a bond between two like atoms of a non-metal or metalloid to those atoms.", "Electrons between the atoms, as in an electride, count as an atom's unless the density has a maximum there.", "The remaining notes are on the crystal's structure and ground state.", "r²SCAN can give a metal moments that are too large, or that the real one lacks, and can choose the wrong order."], "values": {"mean_charges_e": {"Y": 0.94, "Mg": -0.69, "Zn": -1.97}, "charges_of_unlike_sites_e": {"Y1": 0.83, "Y2": 1.25, "Y3": 0.75}, "mean_basin_volumes_Å3": {"Y": 23.7, "Mg": 26.5, "Zn": 34.6}, "electrons_outside_the_atoms_per_formula_unit": 0.16}, "structure": {"cell": {"a": 5.164, "b": 20, "c": 5.186}, "sites": [["Y", "4c", 0, 0.0628, 0.25], ["Y", "4c", 0, 0.2493, 0.25], ["Y", "4c", 0, 0.4352, 0.25], ["Mg", "4c", 0, 0.8432, 0.25], ["Zn", "4c", 0, 0.6603, 0.25]], "relaxed_in": "r²SCAN", "starting_structure": "a calculated one from the Alexandria database"}, "ground_state": {"method": "r²SCAN", "program": "dft", "energy_above_hull_meV_per_atom": 54, "magnetic_order": "antiferromagnetic"}, "notes_on_the_results": {"notes": ["The density has maxima away from the nuclei, whose 0.16 electrons per formula unit belong to no atom.", "Those maxima are faint: on the way to a nearby nucleus the density falls by at most 0.47%. The charges of a formula unit's atoms add up to the electrons outside the atoms, and so depend on them too.", "No other run in this record confirms LAPW's figures.", "The LAPW run was spin-polarised, and its cell of 20 atoms ended with an absolute magnetisation of 4.99 μB, for the first analysis's 4.97."]}, "run_times": {"this_property": ["r²SCAN single point with Bader charges, 2 runs (20 atoms, 192 k-points, spin-polarised): 2.1 to 2.4 min each on 16 vCPUs (AMD EPYC).", "r²SCAN all-electron LAPW single point with Bader charges (20 atoms, 192 k-points, spin-polarised): 14 min on 4 vCPUs (Intel Xeon).", "Together these used 2.1 vCPU-hours."]}}